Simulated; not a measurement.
{"formula": "Ba3ZrS5", "space_group": "I4/mcm", "property": "relaxed structure and formation energy", "method": {"name": "r²SCAN+rVV10", "program": "dft"}, "notes": ["A learned potential took the relaxation's first steps, and DFT finished it. No distortion of lower symmetry was looked for, except any that an order of spins or orbitals brings, so the crystal may be unstable against one.", "The hull is built from a list of measured and predicted phases of these elements, in the same method. Most of those were relaxed by a learned potential and then loosely by DFT, which in a few left the potential's cell as it was.", "In our tests the cohesive energies of 22 transition metals missed by 0.4 eV per atom on average, and a compound carries its elements' errors in proportion.", "A label such as Ba1 counts that element's sites, in the structure's order.", "The formation energy is relative to bcc Ba, ω-Zr (lower in r²SCAN+rVV10 than its usual form) and orthorhombic S₈.", "Our list of phases has no other structure of this formula, so none was compared.", "The gap in r²SCAN+rVV10 is typically 20 to 30% too narrow, by our tests."], "structure": {"cell": {"a": 8.423, "c": 14.475}, "sites": [["Ba", "4a", 0, 0, 0.25], ["Ba", "8h", 0.1601, 0.6601, 0], ["Zr", "4b", 0, 0.5, 0.25], ["S", "4c", 0, 0, 0], ["S", "16l", 0.1567, 0.6567, 0.3514]], "relaxed_in": "r²SCAN+rVV10", "before_relaxation": {"source": "a calculated one from the Alexandria database", "space_group": "I4/mcm", "cell": {"a": 8.566, "c": 14.575}, "sites": [["Ba", "4a", 0, 0, 0.25], ["Ba", "8h", 0.1629, 0.6629, 0], ["Zr", "4b", 0, 0.5, 0.25], ["S", "4c", 0, 0, 0], ["S", "16l", 0.1553, 0.6553, 0.3511]]}}, "values": {"formation_energy_eV_per_atom": -2.23, "energy_above_hull_meV_per_atom": 63, "cohesive_energy_eV_per_atom": 5.35, "band_gap_eV": 1.81, "gap_is_direct": false, "least_direct_gap_eV": 1.83, "density_g_per_cm3": 4.29, "volume_Å3_per_atom": 28.53, "magnetic_order": "none", "dimensions_of_bonding": 3, "is_polar": false, "nearest_neighbours_Å": {"Zr–S": 2.37, "Ba–S": 3.06}, "neighbours": {"Ba1": "10 S (8 at 3.50 and 2 at 3.62 Å)", "Ba2": "8 S (2 at 3.06, 2 at 3.16 and 4 at 3.43 Å)", "Zr": "4 S at 2.37 Å [ZrS₄ tetrahedron, angles 104 to 112°]", "S1": "6 Ba (4 at 3.16 and 2 at 3.62 Å)", "S2": "1 Zr at 2.37 Å and 5 Ba (1 at 3.06, 2 at 3.43 and 2 at 3.50 Å)"}, "shortest_distances_of_other_pairs_Å": {"Ba–Ba": 3.81}, "lowest_mixture_of_other_formulas": [{"formula": "Ba2ZrS4", "space_group": "I4/mmm", "share_of_atoms": 0.778, "formation_energy_eV_per_atom": -2.249, "structure_is_from": "the Materials Project"}, {"formula": "BaS", "space_group": "Fm-3m", "share_of_atoms": 0.222, "formation_energy_eV_per_atom": -2.448, "structure_is_from": "the Materials Project"}], "energy_above_that_mixture_meV_per_atom": 63}, "notes_on_the_results": {"notes": ["Through its 10 S, Ba1 shares faces with 8 Ba, edges with 4 Ba and 4 Zr, and corners with 10 Ba. Through its 8 S, Ba2 shares faces with 9 Ba, edges with 2 Zr, and corners with 6 Ba and 2 Zr. Through its 4 S, Zr shares edges with 8 Ba, and corners with 4 Ba.", "The relaxed crystal is itself among the listed phases, one built by analogy.", "No moments survive from a start with parallel spins.", "The band gap is indirect, from the zone-boundary point k = (0, 0, 1) to the zone-boundary point k = (0.5, 0.5, 0). The least direct gap lies at the zone-boundary point k = (0, 0, 1). Here k is in the reciprocal axes of the conventional cell."], "on_the_method": {"known_error": "On compounds with a large volume per atom in our tests, it missed measured formation enthalpies by 0.06 eV per atom and volumes by 1.7% on average. Its competing phases and elements may have used any of our builds. Put on one zero, their energies agreed within 0.13 meV per atom in nine of ten, but about one magnetic run in fifty ended in another state."}}, "run_times": {"relaxation_and_ground_state": ["The learned potential PET-MAD, first guess at the structure, which DFT may not use (18 atoms): 16 s on 4 vCPUs (AMD EPYC).", "r²SCAN+rVV10 single point, 2 runs (18 atoms): 18 s (75 k-points) and 19 s (16 k-points, spin-polarised) on 4 vCPUs (AMD EPYC).", "r²SCAN+rVV10 relaxation (18 atoms, 16 k-points, 5 steps): 20 s on 4 vCPUs (AMD EPYC).", "r²SCAN+rVV10 single point with band energies, 2 runs (18 atoms, 16 k-points): 8 s (bands at 28 k-points) and 9 s (bands at 37 k-points) on 16 vCPUs (AMD EPYC).", "Together these used 9.4 vCPU-minutes."]}}